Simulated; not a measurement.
{"formula": "YCo3Ga2", "space_group": "Cmmm", "property": "orbital make-up of the electronic states", "method": {"name": "r²SCAN, with Löwdin's projections of the states", "program": "our DFT code", "known_error": "In our tests on 61 crystals, our DFT code and VASP agreed within 0.05 eV on a centre and 1 point on a share nine times in ten, but another choice of orbitals often changes a share by 10 to 60% of itself, and typically moves a centre by 0.1 eV, or by 0.3 for an early metal's d and 0.7 for a metal's p."}, "notes": ["Our DFT code projects the states on free atoms' orbitals, made orthogonal by Löwdin's method, and our own script averages over energy, so counts and shares are approximate.", "A shell's centre is the mean energy of the middle 80% of its filled states, over all its element's atoms, and its marks are the means around their 10% and 90% points. Its count includes its share of the bonds, so a formally empty shell has one too.", "Energies are from the Fermi level, and states are counted down to −12 eV, or −17 for Y 4d, Ga 4s and Ga 4p. A shell may have gaps between its marks, so its centre is a mean and needn't be a level. Weight in a distant band can pull a mark far out, and the centre too.", "Densities of states are of both spins, and are converged to about 5%, except beside narrow peaks and in dips. Those at the Fermi level are averaged over about 0.1 eV, so beside a steep edge they take in its tail.", "The rest of the states lies in shells that aren't named, such as most elements' outer s, or in no orbital, as between the atoms. Most metals' empty p shells aren't projected on, so their neighbours' counts and shares take in part of that weight.", "The d shell of Y is wide enough to take in part of the neighbours' states, so its weight in the filled states and at the Fermi level can be too high.", "The remaining notes are on the crystal's structure and ground state.", "r²SCAN puts the magnetic metals Cr, Fe and Co too low in energy beside many of their compounds, so one that has been made can seem unstable, most of all where that element is among its competing phases.", "r²SCAN can give a metal moments that are too large, or that the real one lacks, and can choose the wrong order."], "caution": "The crystal's structure or ground state is in some doubt; see the notes after the results.", "structure": {"cell": {"a": 5.06, "b": 9.373, "c": 3.79}, "sites": [["Y", "2a", 0, 0, 0], ["Co", "2c", 0.5, 0, 0.5], ["Co", "4f", 0.25, 0.25, 0.5], ["Ga", "4i", 0, 0.3365, 0]], "relaxed_in": "r²SCAN", "starting_structure": "a calculated one from the Alexandria database"}, "values": {"filled_shells": {"Y 4d": {"electrons_per_atom": 2.2, "centre_eV": -2.25, "lower_mark_eV": -6.7, "upper_mark_eV": -0.4}, "Co 3d": {"electrons_per_atom": 7.8, "centre_eV": -1.98, "lower_mark_eV": -3.6, "upper_mark_eV": -0.5}, "Ga 4s": {"electrons_per_atom": 1.2, "centre_eV": -7.07, "lower_mark_eV": -9.3, "upper_mark_eV": -2.7}, "Ga 4p": {"electrons_per_atom": 2.5, "centre_eV": -3.29, "lower_mark_eV": -6.7, "upper_mark_eV": -0.9}}, "states_at_the_fermi_level_per_eV_per_atom": 0.33, "mean_states_per_eV_per_atom_in_ranges_from_the_fermi_level": {"−1.5 to 0 eV": 1.27, "−0.3 to 0 eV": 0.67, "0 to 0.3 eV": 0.24, "0 to 1.5 eV": 0.65}, "shares_at_the_fermi_level_percent": {"Co 3d": 63, "Ga 4p": 16, "Y 4d": 13, "the rest": 8}, "states_at_the_fermi_level_per_eV_per_atom_of_its_element": {"Y 4d": 0.26, "Co 3d": 0.41, "Ga 4s": 0.004, "Ga 4p": 0.16}}, "ground_state": {"method": "r²SCAN", "program": "our DFT code", "energy_above_hull_meV_per_atom": 94, "magnetic_order": "antiferromagnetic"}, "notes_on_the_results": {"notes": ["Within 1.5 eV of the Fermi level the density of states, per eV and atom and averaged over about 0.1 eV, is highest (1.71) at −0.80 eV. It stays above half of that from −1.53 to −0.23 eV, which reaches beyond those 1.5 eV. Within 1.5 eV of the Fermi level it is lowest (0.22) at +0.15 eV.", "The remaining notes are on the crystal's structure and ground state.", "The crystal's relaxation began in space group P6/mmm with 6 atoms in the primitive cell, and didn't keep that symmetry.", "Another structure of this formula, one built by analogy with a form of TbCo₃Ga₂, in space group P-62m, lies 40 meV per atom below the crystal.", "Another structure of this formula, a measured one (COD 1524384) in space group P6/mmm, lies 19 meV per atom below the crystal.", "Against the structure on which the magnetic orders were first compared, the lowest one's relaxation strains the crystal by up to 3.8%."]}, "run_times": {"this_property": ["Our DFT code, r²SCAN single point with density of states (12 atoms, 320 k-points, 2,025-point k-mesh for the density of states, spin-polarised): 37 s on 16 vCPUs (AMD EPYC)."]}}